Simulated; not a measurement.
{"series": "on α-cristobalite SiO₂(101) with 4.9 single silanols per nm²: first M(iPr-amd)₂ binds at O–H and loses iPr-amd as HiPr-amd; and in this step NH₃ replaces the grafted group's iPr-amd with NH₂, releasing HiPr-amd", "what_changes": "the central atom M", "about": "These values are gathered from the members' own records, and the series may have further members that aren't given here. A pair of members is compared in the methods that have both. The methods disagree on it if two put it in opposite orders, each by more than any stated margin, and it's otherwise too close to tell if one is within that margin. Signs are counted likewise. A percentage is null where the mean size is within the margin. Agreement between methods doesn't show that they're right.", "quantities": [{"quantity": "the barrier from the lowest earlier minimum on the surface to the saddle, in eV", "methods_and_checks": ["Plane-wave PAW DFT on slabs in the DFT code, with no zero-point terms. A learned potential proposed the structures, r²SCAN+rVV10 converged them, and any other method is a single point on those. This sort of step missed our check against measurements. Against 4 measured apparent activation energies, of silanes with silica's OH and of water with Al–CH₃, with zero-point terms added, r²SCAN+rVV10 was off by 0.27 eV on average (31% of their mean size), and too low in 2. On the same structures the error was 0.26 eV (30%) in HSE06-D3(BJ), 0.28 eV (33%) in rev-vdW-DF2, 0.48 eV (56%) in RPBE. Of 5 differences over 0.3 eV between those cases, r²SCAN+rVV10 had the right sign in 3, and was off by 0.45 eV (55%) on average. One reference was measured in supercritical CO₂, and one is our slope through two measured rates. No barrier of a metal precursor, or on a nitride, was checked. As a rough test of energies, one molecule's ligand exchanges in r²SCAN+rVV10 released this share of a whole cycle's measured heat, which includes the film's condensation: 72% for Al₂O₃. RPBE has no dispersion term, so can put a state that dispersion binds, as it does a large adsorbed molecule, far too high. The methods' agreement is therefore also counted without it."], "members": [{"member": "Co", "note": "Its own record lists a doubt. Its path was built on a form of the surface that lies above the prepared one, by 0.41 eV in r²SCAN+rVV10.", "r²SCAN+rVV10": 0.7, "HSE06-D3(BJ)": 0.72, "rev-vdW-DF2": 0.71, "RPBE": 0.65, "ωB97M-V": 0.79}, {"member": "Fe", "r²SCAN+rVV10": 0.83, "HSE06-D3(BJ)": 0.86, "rev-vdW-DF2": 0.75, "RPBE": 0.68, "ωB97M-V": 0.96}, {"member": "Mn", "note": "Its own record lists a doubt.", "r²SCAN+rVV10": 0.9, "HSE06-D3(BJ)": 0.95, "rev-vdW-DF2": 0.86, "RPBE": 0.97, "ωB97M-V": 1.01}, {"member": "Ni", "note": "Its own record lists a doubt. Its path was built on a form of the surface that lies above the prepared one, by 0.19 eV in r²SCAN+rVV10. Its path starts with a bond already parted, so its barrier may be only a later part's.", "r²SCAN+rVV10": 1.0, "HSE06-D3(BJ)": 0.94, "rev-vdW-DF2": 0.93, "RPBE": 0.72, "ωB97M-V": 1.08}], "agreement": {"margin": 0.03, "all methods but RPBE": {"on_each_member's_sign": {"agree": 4, "disagree": 0}, "on_each_pair's_order": {"agree": 5, "disagree": 0, "too_close_to_tell": 1}}, "all methods": {"on_each_member's_sign": {"agree": 4, "disagree": 0}, "on_each_pair's_order": {"agree": 4, "disagree": 1, "too_close_to_tell": 1}}, "HSE06-D3(BJ) against r²SCAN+rVV10": {"on_each_member's_sign": {"agree": 4, "disagree": 0}, "on_each_pair's_order": {"agree": 5, "disagree": 0, "too_close_to_tell": 1}, "mean_difference": 0.01, "mean_absolute_difference_as_percent_of_the_mean_size": 4.7, "mean_absolute_difference_in_changes_between_members_as_percent_of_their_mean_size": 35.1}, "rev-vdW-DF2 against r²SCAN+rVV10": {"on_each_member's_sign": {"agree": 4, "disagree": 0}, "on_each_pair's_order": {"agree": 6, "disagree": 0}, "mean_difference": -0.045, "mean_absolute_difference_as_percent_of_the_mean_size": 5.8, "mean_absolute_difference_in_changes_between_members_as_percent_of_their_mean_size": 30.9}, "ωB97M-V against r²SCAN+rVV10": {"on_each_member's_sign": {"agree": 4, "disagree": 0}, "on_each_pair's_order": {"agree": 6, "disagree": 0}, "mean_difference": 0.103, "mean_absolute_difference_as_percent_of_the_mean_size": 12.0, "mean_absolute_difference_in_changes_between_members_as_percent_of_their_mean_size": 17.5}, "RPBE against r²SCAN+rVV10": {"on_each_member's_sign": {"agree": 4, "disagree": 0}, "on_each_pair's_order": {"agree": 4, "disagree": 1, "too_close_to_tell": 1}, "mean_difference": -0.102, "mean_absolute_difference_as_percent_of_the_mean_size": 16.0, "mean_absolute_difference_in_changes_between_members_as_percent_of_their_mean_size": 118.6}}}, {"quantity": "the largest rise on the whole way from the reactants to the products, any desorption included, in eV", "methods_and_checks": ["Plane-wave PAW DFT on slabs in the DFT code, with no zero-point terms. A learned potential proposed the structures, r²SCAN+rVV10 converged them, and any other method is a single point on those. This sort of step missed our check against measurements. Against 4 measured apparent activation energies, of silanes with silica's OH and of water with Al–CH₃, with zero-point terms added, r²SCAN+rVV10 was off by 0.27 eV on average (31% of their mean size), and too low in 2. On the same structures the error was 0.26 eV (30%) in HSE06-D3(BJ), 0.28 eV (33%) in rev-vdW-DF2, 0.48 eV (56%) in RPBE. Of 5 differences over 0.3 eV between those cases, r²SCAN+rVV10 had the right sign in 3, and was off by 0.45 eV (55%) on average. One reference was measured in supercritical CO₂, and one is our slope through two measured rates. No barrier of a metal precursor, or on a nitride, was checked. As a rough test of energies, one molecule's ligand exchanges in r²SCAN+rVV10 released this share of a whole cycle's measured heat, which includes the film's condensation: 72% for Al₂O₃. RPBE has no dispersion term, so can put a state that dispersion binds, as it does a large adsorbed molecule, far too high. The methods' agreement is therefore also counted without it."], "members": [{"member": "Co", "note": "Its own record lists a doubt. Its path was built on a form of the surface that lies above the prepared one, by 0.41 eV in r²SCAN+rVV10.", "r²SCAN+rVV10": 2.13, "HSE06-D3(BJ)": 2.15, "rev-vdW-DF2": 1.88, "RPBE": 0.65, "ωB97M-V": 2.18}, {"member": "Fe", "r²SCAN+rVV10": 2.01, "HSE06-D3(BJ)": 2.11, "rev-vdW-DF2": 1.78, "RPBE": 0.68, "ωB97M-V": 2.13}, {"member": "Mn", "note": "Its own record lists a doubt.", "r²SCAN+rVV10": 0.9, "HSE06-D3(BJ)": 0.95, "rev-vdW-DF2": 0.86, "RPBE": 0.97, "ωB97M-V": 1.01}, {"member": "Ni", "note": "Its value was withheld."}], "agreement": {"margin": 0.03, "all methods but RPBE": {"on_each_member's_sign": {"agree": 3, "disagree": 0}, "on_each_pair's_order": {"agree": 3, "disagree": 0}}, "all methods": {"on_each_member's_sign": {"agree": 3, "disagree": 0}, "on_each_pair's_order": {"agree": 0, "disagree": 2, "too_close_to_tell": 1}}, "HSE06-D3(BJ) against r²SCAN+rVV10": {"on_each_member's_sign": {"agree": 3, "disagree": 0}, "on_each_pair's_order": {"agree": 3, "disagree": 0}, "mean_difference": 0.0567, "mean_absolute_difference_as_percent_of_the_mean_size": 3.4, "mean_absolute_difference_in_changes_between_members_as_percent_of_their_mean_size": 6.5}, "rev-vdW-DF2 against r²SCAN+rVV10": {"on_each_member's_sign": {"agree": 3, "disagree": 0}, "on_each_pair's_order": {"agree": 3, "disagree": 0}, "mean_difference": -0.173, "mean_absolute_difference_as_percent_of_the_mean_size": 10.3, "mean_absolute_difference_in_changes_between_members_as_percent_of_their_mean_size": 17.1}, "ωB97M-V against r²SCAN+rVV10": {"on_each_member's_sign": {"agree": 3, "disagree": 0}, "on_each_pair's_order": {"agree": 3, "disagree": 0}, "mean_difference": 0.0933, "mean_absolute_difference_as_percent_of_the_mean_size": 5.6, "mean_absolute_difference_in_changes_between_members_as_percent_of_their_mean_size": 5.7}, "RPBE against r²SCAN+rVV10": {"on_each_member's_sign": {"agree": 3, "disagree": 0}, "on_each_pair's_order": {"agree": 0, "disagree": 2, "too_close_to_tell": 1}, "mean_difference": -0.913, "mean_absolute_difference_as_percent_of_the_mean_size": 57.1, "mean_absolute_difference_in_changes_between_members_as_percent_of_their_mean_size": 126.0}}}, {"quantity": "the saddle's energy from the gas, in eV", "methods_and_checks": ["Plane-wave PAW DFT on slabs in the DFT code, with no zero-point terms. A learned potential proposed the structures, r²SCAN+rVV10 converged them, and any other method is a single point on those. This sort of step missed our check against measurements. Against 4 measured apparent activation energies, of silanes with silica's OH and of water with Al–CH₃, with zero-point terms added, r²SCAN+rVV10 was off by 0.27 eV on average (31% of their mean size), and too low in 2. On the same structures the error was 0.26 eV (30%) in HSE06-D3(BJ), 0.28 eV (33%) in rev-vdW-DF2, 0.48 eV (56%) in RPBE. Of 5 differences over 0.3 eV between those cases, r²SCAN+rVV10 had the right sign in 3, and was off by 0.45 eV (55%) on average. One reference was measured in supercritical CO₂, and one is our slope through two measured rates. No barrier of a metal precursor, or on a nitride, was checked. As a rough test of energies, one molecule's ligand exchanges in r²SCAN+rVV10 released this share of a whole cycle's measured heat, which includes the film's condensation: 72% for Al₂O₃. RPBE has no dispersion term, so can put a state that dispersion binds, as it does a large adsorbed molecule, far too high. The methods' agreement is therefore also counted without it."], "members": [{"member": "Co", "note": "Its own record lists a doubt. Its path was built on a form of the surface that lies above the prepared one, by 0.41 eV in r²SCAN+rVV10.", "r²SCAN+rVV10": -0.31, "HSE06-D3(BJ)": -0.26, "rev-vdW-DF2": -0.27, "RPBE": 0.13, "ωB97M-V": -0.14}, {"member": "Fe", "r²SCAN+rVV10": -0.11, "HSE06-D3(BJ)": -0.06, "rev-vdW-DF2": -0.08, "RPBE": 0.22, "ωB97M-V": 0.03}, {"member": "Mn", "note": "Its own record lists a doubt.", "r²SCAN+rVV10": 0.03, "HSE06-D3(BJ)": 0.09, "rev-vdW-DF2": 0.03, "RPBE": 0.43, "ωB97M-V": 0.14}, {"member": "Ni", "note": "Its own record lists a doubt. Its path was built on a form of the surface that lies above the prepared one, by 0.19 eV in r²SCAN+rVV10. Its path starts with a bond already parted, so its barrier may be only a later part's.", "r²SCAN+rVV10": -0.11, "HSE06-D3(BJ)": 0.13, "rev-vdW-DF2": -0.65, "RPBE": -0.04, "ωB97M-V": 0.17}], "agreement": {"margin": 0.03, "all methods but RPBE": {"on_each_member's_sign": {"agree": 1, "disagree": 1, "too_close_to_tell": 2}, "on_each_pair's_order": {"agree": 3, "disagree": 3}}, "all methods": {"on_each_member's_sign": {"agree": 0, "disagree": 3, "too_close_to_tell": 1}, "on_each_pair's_order": {"agree": 3, "disagree": 3}}, "HSE06-D3(BJ) against r²SCAN+rVV10": {"on_each_member's_sign": {"agree": 2, "disagree": 1, "too_close_to_tell": 1}, "on_each_pair's_order": {"agree": 4, "disagree": 1, "too_close_to_tell": 1}, "mean_difference": 0.1, "mean_absolute_difference_as_percent_of_the_mean_size": 71.4, "mean_absolute_difference_in_changes_between_members_as_percent_of_their_mean_size": 56.9}, "rev-vdW-DF2 against r²SCAN+rVV10": {"on_each_member's_sign": {"agree": 3, "disagree": 0, "too_close_to_tell": 1}, "on_each_pair's_order": {"agree": 4, "disagree": 1, "too_close_to_tell": 1}, "mean_difference": -0.118, "mean_absolute_difference_as_percent_of_the_mean_size": 108.9, "mean_absolute_difference_in_changes_between_members_as_percent_of_their_mean_size": 173.5}, "ωB97M-V against r²SCAN+rVV10": {"on_each_member's_sign": {"agree": 1, "disagree": 1, "too_close_to_tell": 2}, "on_each_pair's_order": {"agree": 4, "disagree": 0, "too_close_to_tell": 2}, "mean_difference": 0.175, "mean_absolute_difference_as_percent_of_the_mean_size": 125.0, "mean_absolute_difference_in_changes_between_members_as_percent_of_their_mean_size": 52.9}, "RPBE against r²SCAN+rVV10": {"on_each_member's_sign": {"agree": 1, "disagree": 2, "too_close_to_tell": 1}, "on_each_pair's_order": {"agree": 4, "disagree": 1, "too_close_to_tell": 1}, "mean_difference": 0.31, "mean_absolute_difference_as_percent_of_the_mean_size": 221.4, "mean_absolute_difference_in_changes_between_members_as_percent_of_their_mean_size": 115.7}}}, {"quantity": "the adsorption energy, in eV", "methods_and_checks": ["Plane-wave PAW DFT on slabs in the DFT code, with no zero-point terms. A learned potential proposed the structures, r²SCAN+rVV10 converged them, and any other method is a single point on those. This sort of step missed our check against measurements. Against 4 measured apparent activation energies, of silanes with silica's OH and of water with Al–CH₃, with zero-point terms added, r²SCAN+rVV10 was off by 0.27 eV on average (31% of their mean size), and too low in 2. On the same structures the error was 0.26 eV (30%) in HSE06-D3(BJ), 0.28 eV (33%) in rev-vdW-DF2, 0.48 eV (56%) in RPBE. Of 5 differences over 0.3 eV between those cases, r²SCAN+rVV10 had the right sign in 3, and was off by 0.45 eV (55%) on average. One reference was measured in supercritical CO₂, and one is our slope through two measured rates. No barrier of a metal precursor, or on a nitride, was checked. As a rough test of energies, one molecule's ligand exchanges in r²SCAN+rVV10 released this share of a whole cycle's measured heat, which includes the film's condensation: 72% for Al₂O₃. RPBE has no dispersion term, so can put a state that dispersion binds, as it does a large adsorbed molecule, far too high. The methods' agreement is therefore also counted without it."], "members": [{"member": "Co", "note": "Its own record lists a doubt. Its path was built on a form of the surface that lies above the prepared one, by 0.41 eV in r²SCAN+rVV10.", "r²SCAN+rVV10": -1.02, "HSE06-D3(BJ)": -0.98, "rev-vdW-DF2": -0.98, "RPBE": -0.51, "ωB97M-V": -0.93}, {"member": "Fe", "r²SCAN+rVV10": -0.93, "HSE06-D3(BJ)": -0.92, "rev-vdW-DF2": -0.83, "RPBE": -0.47, "ωB97M-V": -0.93}, {"member": "Mn", "note": "Its own record lists a doubt.", "r²SCAN+rVV10": -0.88, "HSE06-D3(BJ)": -0.85, "rev-vdW-DF2": -0.83, "RPBE": -0.54, "ωB97M-V": -0.87}, {"member": "Ni", "note": "Its own record lists a doubt. Its path was built on a form of the surface that lies above the prepared one, by 0.19 eV in r²SCAN+rVV10. Its path starts with a bond already parted, so its barrier may be only a later part's.", "r²SCAN+rVV10": -1.11, "HSE06-D3(BJ)": -0.81, "rev-vdW-DF2": -1.57, "RPBE": -0.76, "ωB97M-V": -0.91}], "agreement": {"margin": 0.03, "all methods but RPBE": {"on_each_member's_sign": {"agree": 4, "disagree": 0}, "on_each_pair's_order": {"agree": 1, "disagree": 3, "too_close_to_tell": 2}}, "all methods": {"on_each_member's_sign": {"agree": 4, "disagree": 0}, "on_each_pair's_order": {"agree": 0, "disagree": 4, "too_close_to_tell": 2}}, "HSE06-D3(BJ) against r²SCAN+rVV10": {"on_each_member's_sign": {"agree": 4, "disagree": 0}, "on_each_pair's_order": {"agree": 3, "disagree": 3}, "mean_difference": 0.095, "mean_absolute_difference_as_percent_of_the_mean_size": 9.6, "mean_absolute_difference_in_changes_between_members_as_percent_of_their_mean_size": 112.8}, "rev-vdW-DF2 against r²SCAN+rVV10": {"on_each_member's_sign": {"agree": 4, "disagree": 0}, "on_each_pair's_order": {"agree": 5, "disagree": 0, "too_close_to_tell": 1}, "mean_difference": -0.0675, "mean_absolute_difference_as_percent_of_the_mean_size": 16.5, "mean_absolute_difference_in_changes_between_members_as_percent_of_their_mean_size": 216.7}, "ωB97M-V against r²SCAN+rVV10": {"on_each_member's_sign": {"agree": 4, "disagree": 0}, "on_each_pair's_order": {"agree": 3, "disagree": 0, "too_close_to_tell": 3}, "mean_difference": 0.075, "mean_absolute_difference_as_percent_of_the_mean_size": 7.6, "mean_absolute_difference_in_changes_between_members_as_percent_of_their_mean_size": 87.2}, "RPBE against r²SCAN+rVV10": {"on_each_member's_sign": {"agree": 4, "disagree": 0}, "on_each_pair's_order": {"agree": 4, "disagree": 1, "too_close_to_tell": 1}, "mean_difference": 0.415, "mean_absolute_difference_as_percent_of_the_mean_size": 42.1, "mean_absolute_difference_in_changes_between_members_as_percent_of_their_mean_size": 79.5}}}, {"quantity": "the reaction energy, in eV", "methods_and_checks": ["Plane-wave PAW DFT on slabs in the DFT code, with no zero-point terms. A learned potential proposed the structures, r²SCAN+rVV10 converged them, and any other method is a single point on those. This sort of step missed our check against measurements. Against 4 measured apparent activation energies, of silanes with silica's OH and of water with Al–CH₃, with zero-point terms added, r²SCAN+rVV10 was off by 0.27 eV on average (31% of their mean size), and too low in 2. On the same structures the error was 0.26 eV (30%) in HSE06-D3(BJ), 0.28 eV (33%) in rev-vdW-DF2, 0.48 eV (56%) in RPBE. Of 5 differences over 0.3 eV between those cases, r²SCAN+rVV10 had the right sign in 3, and was off by 0.45 eV (55%) on average. One reference was measured in supercritical CO₂, and one is our slope through two measured rates. No barrier of a metal precursor, or on a nitride, was checked. As a rough test of energies, one molecule's ligand exchanges in r²SCAN+rVV10 released this share of a whole cycle's measured heat, which includes the film's condensation: 72% for Al₂O₃. RPBE has no dispersion term, so can put a state that dispersion binds, as it does a large adsorbed molecule, far too high. The methods' agreement is therefore also counted without it."], "members": [{"member": "Co", "note": "Its own record lists a doubt. Its path was built on a form of the surface that lies above the prepared one, by 0.41 eV in r²SCAN+rVV10.", "r²SCAN+rVV10": 0.82, "HSE06-D3(BJ)": 0.87, "rev-vdW-DF2": 0.71, "RPBE": 0.11, "ωB97M-V": 0.96}, {"member": "Fe", "r²SCAN+rVV10": 0.78, "HSE06-D3(BJ)": 0.8, "rev-vdW-DF2": 0.69, "RPBE": -0.06, "ωB97M-V": 0.86}, {"member": "Mn", "note": "Its own record lists a doubt.", "r²SCAN+rVV10": 0.91, "HSE06-D3(BJ)": 0.95, "rev-vdW-DF2": 0.79, "RPBE": 0.15, "ωB97M-V": 0.99}, {"member": "Ni", "note": "Its value was withheld."}], "agreement": {"margin": 0.03, "all methods but RPBE": {"on_each_member's_sign": {"agree": 3, "disagree": 0}, "on_each_pair's_order": {"agree": 1, "disagree": 0, "too_close_to_tell": 2}}, "all methods": {"on_each_member's_sign": {"agree": 2, "disagree": 1}, "on_each_pair's_order": {"agree": 1, "disagree": 0, "too_close_to_tell": 2}}, "HSE06-D3(BJ) against r²SCAN+rVV10": {"on_each_member's_sign": {"agree": 3, "disagree": 0}, "on_each_pair's_order": {"agree": 3, "disagree": 0}, "mean_difference": 0.0367, "mean_absolute_difference_as_percent_of_the_mean_size": 4.4, "mean_absolute_difference_in_changes_between_members_as_percent_of_their_mean_size": 23.1}, "rev-vdW-DF2 against r²SCAN+rVV10": {"on_each_member's_sign": {"agree": 3, "disagree": 0}, "on_each_pair's_order": {"agree": 2, "disagree": 0, "too_close_to_tell": 1}, "mean_difference": -0.107, "mean_absolute_difference_as_percent_of_the_mean_size": 12.7, "mean_absolute_difference_in_changes_between_members_as_percent_of_their_mean_size": 23.1}, "ωB97M-V against r²SCAN+rVV10": {"on_each_member's_sign": {"agree": 3, "disagree": 0}, "on_each_pair's_order": {"agree": 2, "disagree": 0, "too_close_to_tell": 1}, "mean_difference": 0.1, "mean_absolute_difference_as_percent_of_the_mean_size": 12.0, "mean_absolute_difference_in_changes_between_members_as_percent_of_their_mean_size": 46.2}, "RPBE against r²SCAN+rVV10": {"on_each_member's_sign": {"agree": 2, "disagree": 1}, "on_each_pair's_order": {"agree": 3, "disagree": 0}, "mean_difference": -0.77, "mean_absolute_difference_as_percent_of_the_mean_size": 92.0, "mean_absolute_difference_in_changes_between_members_as_percent_of_their_mean_size": 100.0}}}]}